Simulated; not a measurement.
{"formula": "C9H12CuN4O6", "space_group": "P-1", "property": "effective masses", "method": {"name": "r²SCAN+rVV10 without spin–orbit coupling or phonons, as the bare bands' conductivity masses, averaged over each edge's carriers at 300 K", "program": "The DFT code and BoltzTraP2 26.3.1"}, "notes": ["A carrier's mass is the harmonic mean over directions.", "The distance to the next band is the least at one k-point, among the states within 0.1 eV of the edge.", "A density-of-states mass is that of one band with both spins which would hold as many carriers.", "The moments are held in their order, which a real crystal may have lost at 300 K. Another order, even of nearly the same energy, can halve or double a heavy mass.", "Values are capped at 50 mₑ. A heavier mass is only rough, and the interpolation's noise can make it far too light.", "Coordinates of k are in the reciprocal axes of the conventional cell.", "The remaining notes are on the crystal's structure and ground state.", "r²SCAN binds monovalent Cu in oxides too weakly against divalent Cu and the metal, by about 0.1 eV for each Cu atom in our test against measurement. So it makes Cu₂O unstable against CuO and Cu, though the real one is stable.", "Without a U, the gap in r²SCAN+rVV10 of a compound with moments on an open d shell can be several times too narrow.", "r²SCAN+rVV10 can choose the wrong magnetic order, or give one to a crystal that really has none."], "caution": "Some of these results are doubtful; see the notes after them.", "values": {"electron_mass_mₑ": "over 50", "electron_masses_by_direction_mₑ": {"at 2° from [011]": 44, "at 23° from the normal to the bc plane": "over 50", "at 8° from [11−1]": "over 50"}, "electron_density_of_states_mass_mₑ": 16, "effective_density_of_conduction_states_at_300_K_per_cm3": 1.5e+21, "conduction_bottom_at": "zone-boundary point k = (0.5, 0, −0.5)", "distance_to_the_next_conduction_band_of_its_spin_eV": 0.0, "distance_to_the_conduction_bottom_of_the_other_spin_eV": 1.38, "hole_mass_mₑ": 18, "hole_masses_by_direction_mₑ": {"along [011]": 6.6, "at 22° from the normal to the bc plane": "over 50", "at 8° from [11−1]": "over 50"}, "hole_density_of_states_mass_mₑ": 12, "effective_density_of_valence_states_at_300_K_per_cm3": 1e+21, "valence_top_at": "zone-boundary point k = (0, 0.5, −0.5)", "distance_to_the_next_valence_band_of_its_spin_eV": 0.0, "distance_to_the_valence_top_of_the_other_spin_eV": 0.11}, "structure": {"cell": {"a": 7.769, "b": 9.419, "c": 9.493, "alpha": 116, "beta": 100.87, "gamma": 96.16}, "sites": [["Cu", "2i", 0.1269, 0.2797, 0.0461], ["C", "2i", -0.0168, 0.5143, 0.3079], ["C", "2i", 0.0418, 0.6637, 0.439], ["C", "2i", 0.0708, 0.9389, 0.2626], ["C", "2i", 0.194, 0.8248, 0.1864], ["C", "2i", 0.2737, 0.5707, 0.3579], ["C", "2i", 0.3438, 0.8488, 0.5944], ["C", "2i", 0.3733, 0.8207, 0.8495], ["C", "2i", 0.3947, 0.2042, 0.2556], ["C", "2i", 0.5038, 0.7838, 0.9377], ["O", "2i", 0.0821, 0.0867, 0.8327], ["O", "2i", 0.1216, 0.7133, 0.0405], ["O", "2i", 0.1266, 0.0461, 0.4049], ["O", "2i", 0.2768, 0.4449, 0.9813], ["O", "2i", 0.3488, 0.8469, 0.265], ["O", "2i", 0.3632, 0.2898, 0.6902], ["N", "2i", 0.1289, 0.4573, 0.2584], ["N", "2i", 0.2255, 0.6979, 0.4687], ["N", "2i", 0.3522, 0.2306, 0.1289], ["N", "2i", 0.44, 0.8284, 0.7281], ["H", "2i", 0.026, 0.2488, 0.4886], ["H", "2i", 0.1519, 0.5549, 0.7535], ["H", "2i", 0.2237, 0.5367, 0.9908], ["H", "2i", 0.2438, 0.8463, 0.8632], ["H", "2i", 0.2616, 0.9374, 0.6384], ["H", "2i", 0.3005, 0.3955, 0.8739], ["H", "2i", 0.2818, 0.1934, 0.6003], ["H", "2i", 0.313, 0.2071, 0.3366], ["H", "2i", 0.4098, 0.5685, 0.3484], ["H", "2i", 0.4408, 0.8909, 0.5446], ["H", "2i", 0.4698, 0.2532, 0.7218], ["H", "2i", 0.5044, 0.7682, 0.0435]], "relaxed_in": "r²SCAN+rVV10", "starting_structure": "a measured one from the Crystallography Open Database"}, "ground_state": {"method": "r²SCAN+rVV10", "program": "dft", "energy_above_hull_meV_per_atom": 192, "magnetic_order": "ferromagnetic", "kind_of_order_is_decided_in_this_method": false}, "notes_on_the_results": {"notes": ["Electrons, whose edge lies at the zone-boundary point k = (0.5, 0, −0.5): 44.3 mₑ at 2° from [011], 350 at 23° from the normal to the bc plane and 1600 at 8° from [11−1], with a harmonic mean of 120. Their density-of-states mass, that of one band with both spins which would hold as many carriers as all their valleys do, is 15.6 mₑ. At the edge's own wavevector, the next band of its spin lies 0.02 eV higher. Among the states within 0.1 eV of the edge, that vertical distance falls to zero. The other spin's edge lies about 1.38 eV higher.", "Holes, whose edge lies at the zone-boundary point k = (0, 0.5, −0.5): 6.58 mₑ along [011], 98 at 22° from the normal to the bc plane and 460 at 8° from [11−1], with a harmonic mean of 18.2. Their density-of-states mass, that of one band with both spins which would hold as many carriers as all their valleys do, is 12.0 mₑ. Two bands of one spin meet at the edge, to within 5 meV. The other spin's edge lies about 0.11 eV lower.", "HSE06 puts the conduction bottom at zone-boundary point k = (0, 0.5, 0), so the electrons' masses may differ from these.", "The gap of these bands, 1.91 eV, is well under HSE06's, 4.02, but HSE06 can overstate the gaps of such compounds, so either may be the nearer.", "The remaining notes are on the crystal's structure and ground state.", "Its volume ends 8% smaller than in the measured structure from which it began. The calculation leaves out thermal and zero-point expansion.", "The magnetic order is undecided, since the lowest states are too close to rank with confidence."], "on_the_method": {"known_error": "We have no test on magnets or on crystals of molecules or on bands as narrow as its electrons' and holes', whose masses depend strongly on the functional, and whose real carriers often hop as small polarons."}}, "run_times": {"this_property": ["r²SCAN+rVV10 single point with band energies, 5 runs (64 atoms, 80 k-points, spin-polarised): from 50 s (bands at 50 k-points) to 3.0 min (bands at 283 k-points) on 16 vCPUs, summing to 9.1 min.", "BoltzTraP2, band interpolation and Boltzmann transport (64 atoms, 8 bands, 293 irreducible k-points): 3 s on 4 vCPUs (AMD EPYC).", "Together these used 2.4 vCPU-hours."]}}